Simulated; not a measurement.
{"fragment": "OH", "formula": "HO", "face": "CoSi(100)", "about": "Part of a network of reactions for the thermal atomic layer deposition of CoSi on itself. The slab was cut from the crystal at rev-vdW-DF2's lattice (a = 4.419 Å), and is 7.5 Å thick, with its lowest 50% of atoms held and Co and Si outermost. In rev-vdW-DF2 it had the lowest surface energy, by only 1 to 3%, of 29 endings of 6 low-index faces that aren't polar, each in its smallest cell, at chemical potentials midway between those of the film's equilibria with its two neighbouring solids. In rev-vdW-DF2's tests of this slab with Cl, CO and an adatom, a finer k-mesh than the energies' moved an energy of adsorption by up to 0.008 eV (0.5%), a wider cell (where the site was the same) by 0.005 eV (0.3%), and more held layers by 0.01 eV (0.7%), where the percentages are of those energies' mean size. The clean slab has no moment in rev-vdW-DF2, but r²SCAN+rVV10 has a magnetic state that is 20 meV an atom lower, which isn't used.", "method": "Plane-wave PAW DFT. rev-vdW-DF2 made the structures and vibrations, from starts that learned potentials proposed, and r²SCAN+rVV10, optB88-vdW and RPBE are single points on those structures. optB88-vdW is close kin to rev-vdW-DF2, so their agreement shows little, and RPBE has no dispersion, so it binds large fragments too weakly. A star marks what is adsorbed. Each fragment is alone in its cell on a clean face, where a film that grows is crowded and rough. Energies are electronic, with no zero-point energy unless they say so. The slab is Co48Si48, with its lowest 48 atoms held, in a cell of 1.17 nm² by 22.5 Å, with a dipole correction. Its k-mesh is 2×2 shifted for structures and 3×3 for energies, which are extrapolated from a Gaussian smearing of 0.2 eV. Each energy had a search for lower electronic states. rev-vdW-DF2's also tested for a magnet, and the other methods have spin only where it found one. Free molecules and solids were relaxed in rev-vdW-DF2 too, in cells and meshes of their own, and each method has one cutoff for them and the slab. Atoms count as bonded within 1.22 times the sum of their covalent radii plus 0.1 Å, and hollows of different stacking aren't told apart. Wavenumbers are with the slab held still, so by the reduced mass the stretch of a bond to one of its atoms is too low, by up to about half where that atom is much the lighter.", "search": "The learned potential PET-MAD relaxed 32 starts, which were made by docking it at random sites. It then tried 16 changes to the lowest. Another learned potential relaxed 48 more starts. DFT relaxed 3 of the proposed structures.", "known_errors": ["Against 9 binding energies of H, O and small molecules on Ru, Rh and Ir, derived from measurements, the mean absolute error was 0.33 eV (29% of the mean size) in rev-vdW-DF2, 0.49 (43%) in r²SCAN+rVV10, 0.33 (29%) in optB88-vdW and 0.29 (25%) in RPBE. In rev-vdW-DF2, all of them were too strong. RPBE's error is mostly that of NH₃ and two alkanes, which it binds too weakly or not at all. In rev-vdW-DF2, 7 differences between them of over 0.2 eV (0.61 on average) were 25% off, and 100% had the right sign. So rev-vdW-DF2 missed our pass mark (0.2 eV and 25%, with differences under 50% off and 85% right in sign). Trends between faces are barely tested. No measured case had a halogen, a precursor or a large ligand, or was on Mo or a compound.", "A random 75 early fragments were searched again, about three times as hard and from another seed. In rev-vdW-DF2 that found a state over 0.1 eV lower (3% of a mean formation energy) in 6 of them, by at most 0.8 eV. The larger ones among them had had about 50 to 65 starts on PET-MAD, where later ones have 112."], "formation_energy_eV": {"reaction": "H2O(g) → OH* + 0.5 H2(g)", "rev-vdW-DF2": -0.85, "r²SCAN+rVV10": -0.99, "optB88-vdW": -0.9, "RPBE": -0.54, "range": "0.45 eV, 55% of their mean size (0.14 eV without RPBE)", "signs": "agree"}, "in_rev-vdW-DF2": {"bonded": "O to 1 Co and 1 Si", "bonds_to_the_slab_Å": {"O1–Si(s)": [1.74], "O1–Co(s)": [2.16]}, "own_bonds_Å": {"O1–H2": 0.98}, "bader_charge_e": -0.77, "bader_charges_e": {"O1": -1.33, "H2": 0.56}, "work_function_eV": {"clean": 4.79, "with_it": 4.69}, "d_band_centre_of_the_bonded_atoms_when_clean_eV": -1.05, "moment_of_the_cell_μB": 0.28, "largest_move_of_a_slab_atom_Å": 0.12, "wavenumbers_cm-1": "167 191 519 595 805 3595", "poses_and_their_eV_above_it_on_the_structures_mesh": [["O to 1 Co and 1 Si", 0.0], ["O to 1 Co and 1 Si", 0.02], ["O to 1 Co and 1 Si", 0.13]], "structure_Å": "O1 0.00 0.00 1.50; H2 -0.80 -0.43 1.86; Si(s) 0.65 -0.74 0.06; Co(s) -0.48 1.50 0.02"}, "notes_on_the_results": {"doubts": ["It has a moment, but r²SCAN+rVV10 would make the whole slab a magnet. So that method ran without spin, and its energy includes rev-vdW-DF2's change with spin, of -0.00 eV."]}, "run_times": ["a search for a fragment's poses with the learned potential PET-MAD (98 atoms): 200 s on 16 vCPUs (AMD EPYC).", "relaxations with a learned potential, and not DFT (98 atoms): 4 s on one shared H100.", "rev-vdW-DF2 relaxation of a slab, 4 runs (96 to 98 atoms): 26 to 79 s each on 16 vCPUs (AMD EPYC).", "rev-vdW-DF2 single point on a slab, with a search for lower electronic states, 4 runs (96 to 98 atoms): 20 to 733 s each on 16 vCPUs (AMD EPYC).", "r²SCAN+rVV10 single point on a slab, with a search for lower electronic states, 2 runs (96 to 98 atoms): 140 to 201 s each on 16 vCPUs (AMD EPYC).", "optB88-vdW single point on a slab, with a search for lower electronic states, 2 runs (96 to 98 atoms): 38 to 2,183 s each on 16 vCPUs (AMD EPYC).", "RPBE single point on a slab, with a search for lower electronic states, 2 runs (96 to 98 atoms): 33 to 946 s each on 16 vCPUs (AMD EPYC).", "rev-vdW-DF2 force constants of an adsorbate by finite differences in the DFT code (98 atoms): 234 s on 16 vCPUs (AMD EPYC)."]}